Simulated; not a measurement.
{"formula": "HfGaSi", "space_group": "Cmcm", "property": "electric field gradients and quadrupole couplings", "method": {"name": "r²SCAN", "program": "dft", "known_error": "In our tests on 74 crystals, 83 quadrupole couplings of various elements lay typically 10% from the measured ones, and within 25% four times in five, though small ones can be far off."}, "notes": ["The gradients are for atoms at rest. Vzz is the tensor's principal value of largest size. A coupling is the size of eQVzz/h, for the isotope's tabulated quadrupole moment Q (Stone, IAEA, INDC(NDS)-0833, 2021).", "Spin–orbit coupling is left out, which can move the gradients at and beside Hf. In our tests it moved some heavy elements' by next to nothing, and Bi's in Bi₂Se₃ by over half."], "caution": "Some of these results are doubtful; see the notes after them.", "structure": {"cell": {"a": 3.771, "b": 14.505, "c": 3.699}, "sites": [["Hf", "4c", 0, 0.0952, 0.25], ["Ga", "4c", 0, 0.7516, 0.25], ["Si", "4c", 0, 0.4419, 0.25]], "relaxed_in": "r²SCAN", "starting_structure": "a calculated one from the Alexandria database"}, "values": {"sites": {"Hf": {"Vzz_1e21_V_per_m2": -2.29, "asymmetry": 0.99, "isotope": "177Hf", "quadrupole_coupling_size_MHz": 187, "highest_NQR_line_MHz": 35.8}, "Ga": {"Vzz_1e21_V_per_m2": -3.2, "asymmetry": 0.34, "Vzz_axis": "along b", "isotope": "69Ga", "quadrupole_coupling_size_MHz": 13.2, "highest_NQR_line_MHz": 6.74}, "Si": {"Vzz_1e21_V_per_m2": 4.29, "asymmetry": 0.56}}}, "ground_state": {"method": "r²SCAN", "program": "dft", "energy_above_hull_meV_per_atom": 42, "magnetic_order": "none"}, "notes_on_the_results": {"notes": ["By Löwdin's projections, Ga's p orbital along the axis of Vzz holds 0.82 electrons, and the two across it 0.68 each on average. These counts move charge from anions to cations, so they compare only between sites with like neighbours, and to about 0.03 electron. In our tests an imbalance of under 0.2 electron followed the gradient poorly.", "At Hf and Si, a coarser mesh of k-points may change the gradient by up to a quarter, or by 0.04 × 10²¹ V/m² where it is small.", "Where the asymmetry is near 1, Vzz's sign and axis say little."]}, "run_times": {"this_property": ["r²SCAN single point with electric field gradients (6 atoms, 3,840 k-points): 19 s on 16 vCPUs (AMD EPYC).", "r²SCAN single point with electric field gradients (6 atoms, 1,728 k-points): 32 s on 4 vCPUs (AMD EPYC).", "r²SCAN single point (6 atoms, 896 k-points): 27 s on 4 vCPUs (AMD EPYC).", "Together these used 9.0 vCPU-minutes."]}}